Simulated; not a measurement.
{"subject": "A step of wet etching: the Si–O bond of Si(C(CH₃)₃)(CH₃)₂–OSiH₃, attacked in water by H₃O⁺ (hydrolysis), with 3 further water molecules", "context": "The cluster is a free molecule that stands for one site of a silylated oxide or low-k film, with no lattice to hold it. The etchant is met in acid baths. Clusters and etchants are crossed systematically, so this needn't be a workable etch, and one step's rate isn't a film's etch rate.", "cluster_smiles": "CC(C)(C)[Si:1](C)(C)[O:2][SiH3]", "etchant_smiles": "[OH3+:3]", "numbered_atoms": "1 is the centre, 2 leaves it, and 3 or an atom like it attacks. Protons on N, O, S and halogens are free to move, so the names are of the starting forms.", "total_charge": 1, "method": {"search": "A learned potential (OrbMol-v2), with a correction for the solvent that we fitted to DFT, searched at random for the complexes, intermediates and saddles, with protons passing directly or by way of the other molecules. It kept only paths on which the named etchant breaks the named bond, though a water may bind the centre too, and which leave the cluster's other bonds whole. So an attack by another of the molecules, on another bond or on a capping group may be faster. Most of that search ran on a quicker network that we taught to copy the potential, which then refined the lowest. All structures are closed shells, so no path by way of radicals, or of the solid's own electrons and holes, was searched.", "structures_and_vibrations": "B3LYP-D4 in PySCF, in a C-PCM continuum of water with SMD's radii (but at least 2 Å for metals), then converged the lowest candidates, followed each saddle downhill to both its ends by relaxations in short steps, and gave the vibrations, by differences of its forces. Its basis is def2-SVP on H to F, and def2-TZVP on heavier atoms without the main groups' f functions, with diffuse functions on N, chalcogens and halogens. Every structure, vibration and energy here is from DFT or beyond. ", "energies": "Final energies are single points by PySCF, in the def2-TZVPD basis with density fitting, in SMD's continuum of water at 25 °C, with SMD18's radii for Br and I and at least 2 Å for each metal. Elements past Kr have def2's scalar-relativistic core potentials, and there is no other relativity, no spin–orbit coupling and no counterpoise correction. The second continuum is C-PCM, with 1.2 times the van der Waals radii (1.32 Å for H, and at least 2.4 Å for metals) and no surface tensions. The values in a vacuum are on the same structures. There most ions with two or more negative charges don't bind their last electrons, which only the basis holds in. CCSD(T) is a composite estimate of its basis limit in a vacuum, with ωB97M-V's solvation energy added: Hartree–Fock in quadruple zeta, MP2's correlation extrapolated from triple and quadruple zeta (both by PySCF), and Psi4's DLPNO-CCSD(T) less its local MP2 in triple zeta, with its normal cut-offs, but for a tight one on pairs and looser ones on triples. The bases are jun-cc-pV(n+d)Z for H, B to F and Al to Cl, cc-pwCVnZ for the d block, and aug-cc-pwCVnZ less its highest diffuse shell for the heavier p block, with core potentials from Cu on. The d block's outer cores and the heavier p block's d shells are correlated, and other cores are frozen. On 14 small reactions of ours, the local approximation was 0.014 eV (0.6% of their mean size) from canonical CCSD(T) on average, and at most 0.04 eV (3%), and bound every complex a little too weakly.", "charges_and_bond_orders": "Charges, Wiberg's bond orders (both in intrinsic atomic orbitals) and frontier levels are ωB97M-V's in SMD. Atoms are numbered by their lines in that point's own structure, and angles are in degrees.", "free_energies": "A free energy adds to each method's energy the zero-point and thermal terms of a rigid rotor and harmonic oscillator, with Grimme's free-rotor entropy for soft modes, at 1 mol/L. Each state is the lowest arrangement that was found for it, with no symmetry number or entropy of conformers, so values are for one bond. Changes of conformer and of hydrogen bonds, the moves of protons away from an intermediate's centre or within the reactants' and products' complexes, and a metal's uptake of water are all taken to be fast.", "barriers_and_rates": "The barrier is the largest rise in free energy along the path, from the separate reactants, their complex, or any intermediate that is reached before that rise's top. B3LYP-D4, with estimated thermal terms, judges which minima off the path are so reached. But where such a minimum seemed deep enough to raise the barrier, and its way in lay within about 30 kJ/mol of that top, ωB97M-V at 25 °C settles it for all methods. Every method's barrier is along the path that is lowest by ωB97M-V, which needn't be its own lowest. Rates are Eyring's, with no tunnelling or recrossing. The continuum is that of pure water at 25 °C at every temperature, which is a rough stand-in for a hot or concentrated bath, and its own entropy is counted in the energy. Bringing molecules together costs a gas's entropy here, so a barrier from the separate reactants probably grows too fast with temperature, by roughly 15 kJ/mol in 100 K, and these rates give no reliable activation energy."}, "known_errors": "These calculations missed their check against measurements, in every method. On 31 measured rates of molecules in water, ωB97M-V's barriers are 13 kJ/mol (17%) off on average, which is over a hundredfold in rate. It orders 49 of 53 clearly different pairs of molecules' rates rightly, but its differences are about as far off as the measured ones are large. Against 19 etch rates of Si, Ge and their compounds, each taken as one site's barrier, it's 27 kJ/mol (30%) off, and orders only 16 of 21 clear pairs rightly, so it doesn't predict selectivities. Its 22 activation energies are 30 kJ/mol (51%) too low on average. No molecule tested an oxidation, fluoride's attack on Si, or any bond of Si or Ge but Si–O, and nothing tested HfO₂, ZrO₂, a low-k film or any III–V compound but AlN. For Si–O bonds, ωB97M-V's barriers are 13 kJ/mol (19%) too high on average for four methylsiloxanes with H₃O⁺ and OH⁻, but 30 (30%) too low against six etch rates of silica. H₃O⁺ has to stay beside the bond, and one of its own few waters attacks, so its barrier is probably higher than in a bath. Water's own path also runs in such a bath, so a barrier above water's doesn't mean that this etchant slows the step. In our own tests, three new searches in place of the one, with an earlier and less thorough way of following them up, moved 102 barriers by 4 kJ/mol (6%) on average, 13 of them by over 10, and by at most 26. Converging and vibrating the structures again in a triple-zeta basis on every atom moved 21 smaller cases' barriers by 1.2 kJ/mol (1.4%) on average, and by at most 4. The forces leave out the grid's response. Adding it, on a finer grid, moved 34 structures' free energies by 0.3 kJ/mol on average (0.4% of a typical barrier), and by at most 3.", "separate_reactants": {"about": "The zero of every level is the cluster alone at 1 mol/L, and the etchant together with its waters at 1 mol/L, each in the continuum.", "cluster": {"centre": "Si5", "centre's_charge": 1.55, "centre's_neighbours": [{"atoms": "Si5–O8", "group": "O(Si), which leaves", "length_ang": 1.67, "bond_order": 0.71, "charge": -1.0, "hydrogen_bonds_accepted": 0}, {"atoms": "Si5–C2", "group": "C(C)(C)(C)", "length_ang": 1.896, "bond_order": 0.76, "charge": -0.34, "angle_from_the_leaving_atom": 108}, {"atoms": "Si5–C6", "group": "CH₃", "length_ang": 1.864, "bond_order": 0.84, "charge": -0.9, "angle_from_the_leaving_atom": 106}, {"atoms": "Si5–C7", "group": "CH₃", "length_ang": 1.866, "bond_order": 0.83, "charge": -0.91, "angle_from_the_leaving_atom": 108}], "highest_filled_eV": -9.351, "lowest_empty_eV": 0.947}, "etchant_with_its_waters": {"molecules": "H₃O⁺ + 3 H₂O", "highest_filled_eV": -12.24, "imaginary_modes_counted_as_real_per_cm": ["30i"]}}, "mechanism": "direct: no adduct of the new group was found to lie on the path", "lowest_path_found": [{"point": "the reactants' complex", "molecules": "Si₂C₆H₁₈O + H₃O⁺ + 3 H₂O", "energy_without_thermal_terms_by_ωB97M-V_kJ_per_mol": -32.2, "centre": "Si5", "centre's_charge": 1.53, "centre's_neighbours": [{"atoms": "Si5–O8", "group": "O(Si), which leaves", "length_ang": 1.701, "bond_order": 0.67, "charge": -0.97, "hydrogen_bonds_accepted": 1}, {"atoms": "Si5–C2", "group": "C(C)(C)(C)", "length_ang": 1.891, "bond_order": 0.78, "charge": -0.33, "angle_from_the_leaving_atom": 107}, {"atoms": "Si5–C6", "group": "CH₃", "length_ang": 1.86, "bond_order": 0.85, "charge": -0.89, "angle_from_the_leaving_atom": 106}, {"atoms": "Si5–C7", "group": "CH₃", "length_ang": 1.864, "bond_order": 0.85, "charge": -0.9, "angle_from_the_leaving_atom": 107}]}, {"point": "saddle 1", "what": "Between the two ends of its descents, Si5–O11 forms, Si5–O8 breaks and H33 moves from O10 to O8.", "unstable_mode_per_cm": "102i", "that_mode_mostly_changes": ["Si5–O11"], "free_energy_at_25_C_kJ_per_mol": {"ωB97M-V": 109.0, "PBE0-D3(BJ)": 116.7, "r²SCAN-D4": 117.7, "LC-ωPBE-D3(BJ)": 114.7, "ωB97M-V in C-PCM": 112.4}, "energy_without_thermal_terms_by_ωB97M-V_kJ_per_mol": 43.5, "centre": "Si5", "centre's_charge": 1.46, "centre's_neighbours": [{"atoms": "Si5–O8", "group": "OH(Si), which leaves", "length_ang": 1.904, "bond_order": 0.43, "charge": -0.84, "hydrogen_bonds_accepted": 0}, {"atoms": "Si5–C2", "group": "C(C)(C)(C)", "length_ang": 1.916, "bond_order": 0.81, "charge": -0.31, "angle_from_the_leaving_atom": 98}, {"atoms": "Si5–C6", "group": "CH₃", "length_ang": 1.869, "bond_order": 0.88, "charge": -0.87, "angle_from_the_leaving_atom": 94}, {"atoms": "Si5–C7", "group": "CH₃", "length_ang": 1.87, "bond_order": 0.88, "charge": -0.87, "angle_from_the_leaving_atom": 92}, {"atoms": "Si5–O11", "group": "OH₂", "length_ang": 2.317, "bond_order": 0.21, "charge": -0.73, "hydrogen_bonds_accepted": 0, "angle_from_the_leaving_atom": 168}], "other_changing_bonds": [{"atoms": "O8–H33", "length_ang": 1.063, "bond_order": 0.58}, {"atoms": "O10–H33", "length_ang": 1.434, "bond_order": 0.24}], "other_imaginary_modes_counted_as_real_per_cm": ["56i"]}, {"point": "the products' complex", "molecules": "SiC₆H₁₆O + SiH₄O + H₃O⁺ + 2 H₂O", "energy_without_thermal_terms_by_ωB97M-V_kJ_per_mol": -17.7, "centre": "Si5", "centre's_charge": 1.53, "centre's_neighbours": [{"atoms": "Si5–O8", "group": "OH(Si), which leaves", "length_ang": 3.891, "bond_order": 0, "charge": -0.89, "hydrogen_bonds_accepted": 1}, {"atoms": "Si5–C2", "group": "C(C)(C)(C)", "length_ang": 1.891, "bond_order": 0.79, "charge": -0.33}, {"atoms": "Si5–C6", "group": "CH₃", "length_ang": 1.861, "bond_order": 0.85, "charge": -0.9}, {"atoms": "Si5–C7", "group": "CH₃", "length_ang": 1.858, "bond_order": 0.86, "charge": -0.89}, {"atoms": "Si5–O12", "group": "OH", "length_ang": 1.718, "bond_order": 0.66, "charge": -0.81, "hydrogen_bonds_accepted": 2}], "imaginary_modes_counted_as_real_per_cm": ["15i"]}], "barrier": {"range_over_the_methods_kJ_per_mol": 8.7, "that_range_as_percent_of_ωB97M-V's_barrier": 8, "by_ωB97M-V_it_runs": "from the separate reactants to saddle 1", "its_parts_by_ωB97M-V_kJ_per_mol": {"energy_in_a_vacuum": -1.9, "the_continuum": 45.4, "zero_point_energy": 10.6, "thermal_enthalpy": -0.9, "minus_T_times_entropy": 55.8}, "the_same_rise_by_the_structures'_B3LYP-D4_kJ_per_mol": 124.7}, "rates": [{"celsius": 25, "barrier_by_ωB97M-V_kJ_per_mol": 109.0, "log10_of_the_rate_per_second_with_1_mol_per_L_of_etchant": {"ωB97M-V": -6.3, "PBE0-D3(BJ)": -7.7, "r²SCAN-D4": -7.8, "LC-ωPBE-D3(BJ)": -7.3, "ωB97M-V in C-PCM": -6.9}, "log10_of_the_dilute_rate_constant_from_the_separate_reactants_by_ωB97M-V_L_per_mol_s": -6.3}, {"celsius": 80, "barrier_by_ωB97M-V_kJ_per_mol": 119.2, "log10_of_the_rate_per_second_with_1_mol_per_L_of_etchant": {"ωB97M-V": -4.8, "PBE0-D3(BJ)": -5.9, "r²SCAN-D4": -6.1, "LC-ωPBE-D3(BJ)": -5.6, "ωB97M-V in C-PCM": -5.3}}, {"celsius": 160, "barrier_by_ωB97M-V_kJ_per_mol": 133.8, "log10_of_the_rate_per_second_with_1_mol_per_L_of_etchant": {"ωB97M-V": -3.2, "PBE0-D3(BJ)": -4.1, "r²SCAN-D4": -4.2, "LC-ωPBE-D3(BJ)": -3.9, "ωB97M-V in C-PCM": -3.6}}], "net_reaction": {"about": "That bond's reaction with the neutral reagent, between separate molecules in the continuum with no explicit water, each at 1 mol/L but for water, which is pure.", "smiles": "CC(C)(C)[Si](C)(C)O[SiH3] + O >> CC(C)(C)[Si](C)(C)O + O[SiH3]", "free_energy_at_25_C_kJ_per_mol": {"ωB97M-V": 8.1, "PBE0-D3(BJ)": 9.0, "r²SCAN-D4": 7.3, "LC-ωPBE-D3(BJ)": 11.3, "CCSD(T)": 9.4, "ωB97M-V in C-PCM": 8.9}, "energy_without_thermal_terms_by_ωB97M-V_kJ_per_mol": 23.8}, "starts_in_the_search": 10127, "series": ["Si(CH₃)₂R–OSiH₃, in which what changes is the group R on the centre", "Si(C(CH₃)₃)(CH₃)₂–OSiH₃ with each etchant"], "structures_ang": {"the separate cluster": ["C 1.562 0.671 -1.296", "C 0.723 -0.469 -0.688", "C 1.554 -1.193 0.389", "C 0.338 -1.471 -1.793", "Si -0.854 0.246 0.084", "C -1.933 1.071 -1.192", "C -1.810 -1.057 1.018", "O -0.410 1.438 1.165", "Si 0.315 1.786 2.587", "H 1.009 1.217 -2.077", "H 1.873 1.401 -0.532", "H 2.480 0.265 -1.761", "H 1.006 -2.042 0.830", "H 2.486 -1.592 -0.051", "H 1.847 -0.519 1.211", "H -0.228 -0.988 -2.606", "H -0.276 -2.300 -1.402", "H 1.246 -1.915 -2.241", "H -2.323 0.333 -1.911", "H -1.379 1.838 -1.755", "H -2.795 1.558 -0.705", "H -2.095 -1.886 0.350", "H -1.218 -1.476 1.847", "H -2.733 -0.627 1.439", "H -0.334 2.983 3.178", "H 0.195 0.650 3.537", "H 1.756 2.078 2.376"], "the reactants' complex": ["C 0.469 -2.436 0.294", "C -0.157 -1.246 1.046", "C -0.687 -1.721 2.414", "C 0.915 -0.161 1.258", "Si -1.602 -0.546 0.046", "C -2.264 1.039 0.760", "C -2.962 -1.798 -0.192", "O -1.003 -0.150 -1.496", "Si -1.148 -0.849 -2.996", "O 0.933 3.348 0.447", "O 3.433 2.193 0.683", "O 0.507 2.031 -1.684", "O 2.925 1.276 -1.871", "H 1.291 -2.872 0.889", "H 0.891 -2.129 -0.677", "H -0.263 -3.238 0.104", "H -1.157 -0.900 2.981", "H -1.430 -2.528 2.310", "H 0.144 -2.113 3.027", "H 0.523 0.701 1.821", "H 1.309 0.215 0.302", "H 1.766 -0.573 1.829", "H -3.113 1.405 0.159", "H -1.495 1.826 0.781", "H -2.619 0.881 1.791", "H -2.589 -2.739 -0.625", "H -3.750 -1.399 -0.852", "H -3.427 -2.036 0.779", "H -2.528 -0.676 -3.508", "H -0.188 -0.157 -3.884", "H -0.828 -2.294 -2.924", "H 3.233 1.530 -0.967", "H 4.210 2.753 0.844", "H 0.376 3.097 1.200", "H 3.482 1.493 1.355", "H 0.567 2.561 -0.795", "H -0.088 1.234 -1.553", "H 1.469 1.673 -1.832", "H 3.026 0.312 -1.919", "H 1.831 2.992 0.657"], "saddle 1": ["C 0.139 0.435 1.846", "C -0.784 0.626 0.627", "C -1.931 -0.408 0.686", "C -1.432 2.025 0.702", "Si 0.233 0.371 -0.977", "C -0.681 0.671 -2.579", "C 2.098 0.270 -0.871", "O 0.067 -1.522 -1.095", "Si -0.749 -2.543 -2.175", "O 1.220 -2.809 0.707", "O 0.765 2.616 -1.191", "O -0.488 -3.194 2.760", "O 2.125 3.757 0.881", "H 0.613 -0.558 1.856", "H 0.941 1.189 1.871", "H -0.443 0.534 2.780", "H -2.592 -0.339 -0.194", "H -1.567 -1.441 0.753", "H -2.550 -0.214 1.579", "H -2.025 2.257 -0.198", "H -2.117 2.060 1.567", "H -0.691 2.823 0.839", "H -0.994 1.718 -2.686", "H -1.595 0.060 -2.635", "H -0.045 0.419 -3.444", "H 2.418 -0.678 -0.416", "H 2.530 1.094 -0.289", "H 2.519 0.316 -1.888", "H -2.199 -2.278 -2.107", "H -0.436 -3.911 -1.715", "H -0.232 -2.304 -3.537", "H 0.603 -2.978 1.471", "H 0.565 -2.056 -0.321", "H 1.506 -3.682 0.394", "H 1.262 3.019 -0.434", "H 0.021 3.214 -1.354", "H -1.129 -2.464 2.745", "H -0.054 -3.119 3.625", "H 2.027 3.230 1.690", "H 3.083 3.792 0.728"], "the products' complex": ["C 1.617 -2.648 1.539", "C 0.630 -1.474 1.696", "C 1.367 -0.257 2.286", "C -0.515 -1.886 2.644", "Si -0.070 -1.038 -0.006", "C -1.163 -2.380 -0.691", "C 1.226 -0.514 -1.230", "O 0.173 2.845 0.061", "Si 1.571 3.332 0.807", "O -2.318 1.274 -1.935", "O -1.657 -0.218 -3.926", "O -1.031 0.374 0.178", "O -1.201 3.542 -2.153", "H 2.469 -2.384 0.891", "H 1.131 -3.541 1.113", "H 2.027 -2.933 2.525", "H 0.686 0.595 2.445", "H 2.191 0.081 1.637", "H 1.804 -0.516 3.267", "H -1.044 -2.783 2.284", "H -1.259 -1.081 2.768", "H -0.112 -2.117 3.646", "H -1.545 -2.094 -1.685", "H -2.024 -2.574 -0.032", "H -0.599 -3.320 -0.801", "H 1.887 0.263 -0.816", "H 1.849 -1.375 -1.521", "H 0.752 -0.115 -2.141", "H 2.718 2.480 0.409", "H 1.431 3.294 2.283", "H 1.794 4.724 0.355", "H -1.862 0.907 -1.111", "H -1.796 4.289 -1.985", "H -2.050 0.678 -2.724", "H -1.975 -1.127 -3.793", "H -0.690 -0.300 -3.980", "H -1.651 0.382 0.926", "H -0.201 1.939 0.192", "H -0.642 3.453 -1.339", "H -1.917 2.221 -2.084"]}, "run_times": ["search by a learned potential (OrbMol-v2) plus a model of solvation (40 atoms): 1,263 s on 32 vCPUs (AMD EPYC).", "convergence of saddles, with the descents to their ends, by B3LYP-D4 in C-PCM water, in PySCF, 3 runs (40 atoms): 1,385 to 4,027 s each on 16 vCPUs (AMD EPYC, Intel Xeon).", "relaxation of the lowest candidates by B3LYP-D4 in C-PCM water, in PySCF, 3 runs (40 atoms): 393 to 920 s each on 16 vCPUs (AMD EPYC).", "vibrations by B3LYP-D4 in C-PCM water, in PySCF, 4 runs (40 atoms): 1,275 to 1,777 s each on 32 vCPUs (AMD EPYC).", "def2-TZVPD single points in PySCF, in four functionals in SMD water, and in ωB97M-V also in C-PCM and a vacuum, 6 runs (40 atoms): 1,059 to 1,453 s each on 8 vCPUs (AMD EPYC).", "search by a learned potential (OrbMol-v2) plus a model of solvation, 3 runs (13 to 27 atoms): 37 to 463 s each on 16 vCPUs (AMD EPYC, Intel Xeon).", "relaxation of the lowest candidates by B3LYP-D4 in C-PCM water, in PySCF, 2 runs (24 to 27 atoms): 75 to 249 s each on 8 vCPUs (AMD EPYC).", "vibrations by B3LYP-D4 in C-PCM water, in PySCF, 2 runs (24 to 27 atoms): 417 to 743 s each on 16 vCPUs (AMD EPYC).", "relaxation of the lowest candidates by B3LYP-D4 in C-PCM water, in PySCF, 3 runs (3 to 13 atoms): 17 to 107 s each on 4 vCPUs (AMD EPYC).", "vibrations by B3LYP-D4 in C-PCM water, in PySCF, 3 runs (3 to 13 atoms): 7 to 149 s each on 4 vCPUs (AMD EPYC, Intel Xeon).", "search by a learned potential (OrbMol-v2) plus a model of solvation, 2 runs (3 to 6 atoms): 10 to 18 s each on 4 vCPUs (AMD EPYC).", "def2-TZVPD single points in PySCF, in four functionals in SMD water, and in ωB97M-V also in C-PCM and a vacuum, 5 runs (3 to 27 atoms): 18 to 646 s each on 4 vCPUs (AMD EPYC)."]}